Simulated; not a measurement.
{"formula": "C6H16Ag2Cl4N2", "space_group": "P2_1/c", "property": "refractive index and optical absorption", "method": {"name": "r²SCAN+rVV10 by independent particles, moved to HSE06's gap, without excitons, local fields, phonons or spin–orbit coupling", "program": "dft", "known_error": "In our tests on 54 crystals with direct gaps over 1.2 eV, it missed the refractive index measured below the gap by 3% on average, while Abbe numbers were about a quarter too high, and absorption near the edge was often only half the measured."}, "notes": ["Local fields would lower the index and the absorption most for light polarised perpendicular to its layers. In our tests on four layered semiconductors, that index less the one within the layers was 0.2 to 0.6 too high, so a large birefringence may be half the real one, and a small one many times too small or of the wrong sign.", "The onsets rest on HSE06's gap, which is too narrow in such halides, and leave out excitons, which lower a real edge and so take back part of that error. In our tests on five, that gap lay from 1.5 eV under the measured edge of absorption to 0.3 above it.", "The remaining notes are on the crystal's structure and ground state.", "r²SCAN+rVV10 puts Cu's and Ag's filled d levels too high, so such a compound's gap is typically 0.6 to 1.1 eV too narrow, and can close."], "structure": {"cell": {"a": 7.626, "b": 7.679, "c": 12.455, "beta": 119.13}, "sites": [["Ag", "4e", 0.0181, 0.0416, 0.3902], ["C", "4e", 0.2584, 0.0682, 0.1151], ["C", "4e", 0.4175, 0.0068, 0.0847], ["C", "4e", 0.4661, 0.6573, 0.4283], ["N", "4e", 0.3198, 0.5947, 0.4666], ["H", "4e", 0.1504, 0.1535, 0.0427], ["H", "4e", 0.1798, 0.5422, 0.6275], ["H", "4e", 0.21, 0.5184, 0.3977], ["H", "4e", 0.2542, 0.7035, 0.4812], ["H", "4e", 0.3278, 0.1415, 0.2007], ["H", "4e", 0.3822, 0.7241, 0.3405], ["H", "4e", 0.4351, 0.2509, 0.0026], ["H", "4e", 0.4795, 0.0843, 0.8455], ["Cl", "4e", 0.0516, 0.1971, 0.7751], ["Cl", "4e", 0.3112, 0.5619, 0.0946]], "relaxed_in": "r²SCAN+rVV10", "starting_structure": "a measured one from the Crystallography Open Database"}, "values": {"refractive_index_at_long_wavelengths": 1.72, "electronic_permittivity": 2.97, "refractive_index_at_589_nm": 1.75, "refractive_index_at_589_nm_by_polarisation": {"at 10° from a": 1.73, "along b": 1.76, "at 19° from c": 1.76}, "birefringence_at_long_wavelengths": 0.034, "birefringence_at_589_nm": 0.037, "abbe_number": 40, "onset_of_direct_absorption_at_1_per_μm_eV": 4.61, "onset_above_band_gap_eV": 0.14, "onset_of_direct_absorption_at_10_per_μm_eV": 4.96, "direct_absorption_at_589_nm_per_μm": 0, "efficiency_of_an_ideal_solar_cell_0.5_μm_thick_by_direct_absorption_percent": 0.0}, "ground_state": {"method": "r²SCAN+rVV10", "program": "dft", "energy_above_hull_meV_per_atom": 81, "magnetic_order": "none"}, "notes_on_the_results": {"notes": ["Every transition is moved up by 1.07 eV, which makes the least direct gap 4.48 eV, as in HSE06. That is also its band gap, to within 0.02 eV.", "The transition across r²SCAN+rVV10's least direct gap, at Γ, is forbidden or nearly so: its Kane energy 2|p|²/m is under 0.01 eV. The first transition at that point whose mean Kane energy is 1 eV or more lies 0.13 eV higher.", "The polarisations' onsets lie close together: their spread, from where one reaches 1 per μm to where all do, is 0.05 eV.", "Up to 11 eV, the mean ε₂, smoothed, has peaks of 0.91 at 5.4 eV, 2.9 at 8.9 eV and 3.0 at 10.0 eV.", "The remaining notes are on the crystal's structure and ground state.", "Its volume ends 5% smaller than in the measured structure from which it began. The calculation leaves out thermal and zero-point expansion."]}, "run_times": {"this_property": ["HSE06 single point with band energies (60 atoms, 12 k-points, bands at 7 k-points): 53 s on 16 vCPUs (AMD EPYC).", "r²SCAN+rVV10 single point with independent-particle optics, 2 runs (60 atoms, 30 k-points): 33 s (1 k-point for the optics, 86 empty bands) and 6.0 min (150 empty bands) on 16 vCPUs (AMD EPYC).", "Together these used 2.0 vCPU-hours."]}}